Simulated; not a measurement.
{"film": "Mo", "face": "Mo(110)", "precursor": "MoO2F2", "co_reactants": ["H2O"], "about": "A calculated cycle of thermal atomic layer deposition (ALD), in growth on one face of the film itself, so it says nothing of nucleation on another material. Its values are calculated, and use a measurement only where they say so. The precursor and the process may never have been tried, and volatility wasn't calculated. * marks an adsorbed species, (g) a gas and (s) a solid. Formulas show which atoms are joined, and no multiple bonds.", "caveat": "In rev-vdW-DF2's tests of this slab with Cl, CO and an adatom, a finer k-mesh than the energies' moved an energy of adsorption by up to 0.03 eV (1.5%), a wider cell (where the site was the same) by 0.02 eV (0.8%), and more held layers by 0.02 eV (0.9%), where the percentages are of those energies' mean size.", "series": ["Thermal ALD on Mo(110) with H2O, in which the metal's precursor changes", "Thermal ALD on Mo(110) from MoO2F2, in which the co-reactant changes", "Thermal ALD from MoO2F2 and H2O, in which the film or its face changes"], "conditions": "MoO2F2 at 10 Pa for 2 s, then H2O at 100 Pa for 10 s, each followed by 5 s in vacuum.", "method": {"slab": "The slab was cut from the crystal at rev-vdW-DF2's lattice (a = 3.149 Å), and is 6.7 Å thick, with its lowest 50% of atoms held.", "dft": "Plane-wave PAW DFT in our DFT code. Each adsorbed fragment and each step was calculated alone on a slab about 11 to 14 Å wide. Learned potentials proposed poses and paths, and rev-vdW-DF2 gave the structures and the adsorbates' harmonic vibrations. r²SCAN+rVV10, optB88-vdW and RPBE are single points on those. optB88-vdW is close kin to rev-vdW-DF2, so their agreement shows little. RPBE has no dispersion, and can leave a molecule unbound on those structures, which acts as a false barrier to its landing, so its kinetics means little for bulky precursors.", "network": "The steps were listed by rule: the loss of each ligand, the scissions of small fragments, chosen transfers of H and of ligands, and the ways to volatile products. A step outside that list may be faster. A metal complex or silane that any of our cycles doses is taken only in the pose in which it lands, even where a step makes it on the face. Some have a form that is lower by 0.2 to about 2 eV, so such a step can be far too slow.", "rates": "Harmonic transition-state theory, on the adsorbates' own modes less a saddle's lowest, with those under 50 cm⁻¹ raised to that, and ideal gases with their full entropy. There's no tunnelling, and equivalent paths count once. Diffusion and a molecule's landing in its adsorbed state are assumed to have no barrier. An atom joins or leaves a solid, with no barrier, as a bare adatom. On a flat face a lone one usually lies well above the solid, so the last ligand may leave more easily at a real step or island. A metal atom can also do so with one of the face's O, as at a kink, and in a further run with one halogen. Either can give etching, which may or may not be real. Where DFT's layers of a compound film's own elements, or of Al or Zn, gather into islands, atoms also pass straight between those and the solids, which can speed etching as well as growth, though a step's values are a lone adatom's. Other atoms first have to leave theirs.", "simulation": "Our own mean-field rate equations, with 15 sites a nm² and nothing fitted to measurements, ran from the clean face for up to 100 cycles. Residues can go on building up for thousands, so even a growth that isn't marked as still changing may later fall, or stop. By-products never return, one with a metal, Si or B but no C or H leaves no faster than its vapour pressure in that functional allows (where it isn't also a reactant, and the calculated solids and 100 Pa of O2 can make it up; RPBE's is often many powers of ten above the others', and can give false etching), and the face keeps its structure. In a cycle, residues stay on top and block the face, and a solid that their chemical potentials favour is only noted. The precursor was also run by itself, on the steps that all its cycles on this face share, and once more with its metal's carbides, nitrides, oxides and phosphides free to grow and one atomic layer of the film within reach. Any carbon of its own can also become graphite, with no barrier, in a third such run, and in no other. In those three its own O, and its N except on a nitride, are crowded as its other fragments are. No other solid has a surface of its own, so the model can miss the growth of an oxide that ends a real window. The cycles ended sooner only where they repeated exactly, or were very slow to integrate. Any others are marked as still changing if their deposit varied by over 5% plus 0.005 atoms a nm² in the last 30, unless they swing. A swing's mean can depend on the time steps. Bare foreign adatoms that are under 1e-20 a site name no solid, unless the face also holds islands of them, or bare carbon chains.", "crowding": "A fragment's binding weakens as in DFT's layers of it, or of one with the same two or more atoms other than H, and steeply beyond the densest, which a small cell can make too sharp for a large ligand. Any other, and NH3, is raised by the layer's spreading pressure times its van der Waals footprint, and if it's volatile by at most its binding. Any attraction in DFT's layers is left out, unless single atoms gather into islands. A gas with a calculated vapour pressure counts as volatile above 1e-4 Pa, a sharp switch that can itself start or stop the growth. Only this cycle's own layers lend their curves, so another cycle on this face may crowd the same fragment differently. A molecule that may lie on top of the layer takes almost no room, so one that evaporates slowly can pile up past a layer. A metal complex's saddle is raised as its reactants are, and any other by the mean of its two sides. There are no hydrogen bonds between unlike species, so NH3 and H2O are hindered too much. In 5678 of our rev-vdW-DF2 calculations of a fragment or a saddle in a layer of another, made after this rule was chosen, the mean rise was 0.52 eV, and 0.80 eV by this rule, whose mean error was 0.50 eV (77% of the rises' mean size). 40% of those layers were of O, CO, Cl or F, and 75% on pure metals. A full layer can jam, since a step's products need their whole size in it, which can give a false lack of growth. Growth can be very sensitive to those sizes: making one residue 7% smaller cut one cycle's a hundredfold, and giving fragments that differ only in H their own sizes, in place of one, moved some onsets by over 200 K, in several functionals alike. The model also assumes that H crowds only H, that bare metal atoms crowd only each other, that a co-reactant's own O, N, halogen, Si, B, Al or Zn species crowd only each other (but for O beside a halide or oxide precursor), and that all the rest crowd each other. In DFT's layers those groups do crowd each other. The assumption stands in for a real layer's defects and for reactions on top of it, so the groups' amounts can add up to more than a real face holds. One further run has a single group."}, "checks_against_measurements": ["This model missed our pass mark against published processes (70% of each outcome right, and temperatures within 50 K, better than guessing their median and 75% in order). So did an earlier version, whose cases guided its changes. It ran at its own doses, on flat faces, and is fitted to no case, but wasn't built blind to any. Growth counted, self-limited or not, at any temperature that the paper tried, unless one foreign solid stayed favoured. The figures are rev-vdW-DF2's. Its new cases are too few for a pass. Of 6 processes that grew the metal, it grew it in 3, but all of those are just old cases with one more dose. In 6 that grew an oxide or a nitride, it grew no metal, but nothing else either. For 7 precursors, its temperatures of decomposition were a mean 219 K from the published ones (42% of the absolute temperature; +162 K with its sign), or 120 K (23%; +40 K) if their carbon can become graphite, against 85 K for guessing their median. Many of the published ones are only upper bounds, and one is disputed. On the old cases, which are no test of the changes, it grew the metal in 19 of the 24 that did (RPBE in 4, and rev-vdW-DF2 in 2 if every adsorbate crowds every other), and wrongly in 3 of the 11 that didn't. It was off by 78 K (16%; +58 K) in 18 lowest reported temperatures of growth, against 47 K for guessing, and by 267 K (50%; +255 K) in 8 of decomposition, or 126 K (24%; +37 K) with graphite, against 86 K. Temperatures outside 50 to 650 °C count as those ends, and without graphite 9 of the 15 precursors didn't decompose below 650 °C. Most of the processes that grew the metal burn the ligands of Ru, Rh or Ir, and none confirms the model's growth from a chloride, or of a silicide or an aluminide.", "Against the tabulated enthalpies of 26 whole reactions of 12 precursors (halides, carbonyls and RuO₄), for each molecule of precursor, the mean absolute error was 1.57 eV (47% of the mean size) in rev-vdW-DF2, 1.59 (47%) in r²SCAN+rVV10, 1.94 (57%) in optB88-vdW and 1.76 (52%) in RPBE. Every one was too far uphill in every method, so the methods' spread doesn't show this error. VASP repeated three of them in all but RPBE, and was a further 0.05 to 0.36 eV uphill (2% to 13% of the error). In rev-vdW-DF2, 93 differences between them of over 0.3 eV (5.1 on average) were 15% off, and 95% had the right sign. So rev-vdW-DF2 missed our pass mark (0.5 eV and 15%). For 3 that burn two precursors' ligands, the mean absolute error was 5.53 eV (8.9% of the mean size) in rev-vdW-DF2, 4.46 (7.1%) in r²SCAN+rVV10, 5.67 (9.1%) in optB88-vdW and 4.88 (7.8%) in RPBE. So rev-vdW-DF2 missed our pass mark (the same).", "Against 15 barriers of small molecules on Ru, Rh, Ir and NiAl, derived from measurements (three are those of functionals that match molecular beams, one of them RPBE), the mean absolute error was 0.41 eV (46% of the mean size) in rev-vdW-DF2, 0.50 (55%) in r²SCAN+rVV10, 0.35 (39%) in optB88-vdW and 0.16 (18%) in RPBE. On average rev-vdW-DF2 put the 7 from the gas 0.56 eV (77%) too low, the 5 splittings on the surface 0.29 eV (31%) too low and the 3 recombinations 0.28 eV (22%) too high. In rev-vdW-DF2, 29 differences between them of over 0.2 eV (0.87 on average) were 58% off, and 86% had the right sign. So rev-vdW-DF2 missed our pass mark (0.2 eV and 25%, with differences under 50% off and 85% right in sign). RPBE met it. Trends between faces are barely tested. No measured case had a halogen, a precursor or a large ligand, or was on Mo or a silicide.", "Against 9 binding energies of H, O and small molecules on Ru, Rh and Ir, derived from measurements, the mean absolute error was 0.33 eV (29% of the mean size) in rev-vdW-DF2, 0.49 (43%) in r²SCAN+rVV10, 0.33 (29%) in optB88-vdW and 0.29 (25%) in RPBE. In rev-vdW-DF2, all of them were too strong. RPBE's error is mostly that of NH₃ and two alkanes, which it binds too weakly or not at all. In rev-vdW-DF2, 7 differences between them of over 0.2 eV (0.61 on average) were 25% off, and 100% had the right sign. So rev-vdW-DF2 missed our pass mark (0.2 eV and 25%, with differences under 50% off and 85% right in sign). Trends between faces are barely tested. No measured case had a halogen, a precursor or a large ligand, or was on Mo or a compound."], "this_network": {"fragments": 28, "steps": {"with a saddle": 40, "with an estimated top": 1, "dropped, since a fragment of theirs falls apart by itself": 1}, "layers": 4}, "how_steps_are_given": "Each functional's list is the reaction energy and the barrier (electronic, in eV), and log10 of the rate constant per second at 200, 300 and 400 °C. All are for the bare face, and count from reactants that lie apart, so crowding changes them. A rate is the constant times each reactant's coverage, and a landing's is for one site at its dose's pressure. The bonds and the prefactor are rev-vdW-DF2's, and the prefactor goes with the electronic barrier at 300 °C. The lists of fastest steps rank only scissions, chosen transfers and desorption, and not additions or most other reverse steps, which may be faster.", "cycle": {"simulation": "rev-vdW-DF2's at 400 °C", "outcome": "no growth of Mo, with solid MoO2 favoured", "route": "A closed route for one unit of film, which doesn't run at any useful rate. It's pieced together from the commonest steps in any of that simulation's cycles, with a preference for taking up a co-reactant and for ordinary by-products.", "net": {"reaction": "MoO2F2(g) + H2O(g) → Mo(s) + 3/2 O2(g) + 2 HF(g)", "electronic energy, and free energy at 200, 300 and 400 °C with each gas at 1 bar, in eV": {"rev-vdW-DF2": [7.7, 6.73, 6.54, 6.35], "r²SCAN+rVV10": [7.69, 6.71, 6.52, 6.34], "optB88-vdW": [7.94, 6.96, 6.77, 6.59], "RPBE": [7.8, 6.83, 6.64, 6.45]}, "agreement": "The functionals agree on the sign at 300 °C, where they differ by up to 0.25 eV, or 4% of its mean size.", "by_other_methods": {"about": "Enthalpy at 298 K, partly from measurement. The gases and the solid's free atoms are in each method, in Gaussians, with rev-vdW-DF2's vibrations. The atoms condense by their elements' measured enthalpies of sublimation (CRC Handbook, 2000), and a compound forms from its elements in rev-vdW-DF2. It has no spin–orbit coupling, whose lowering of a heavy atom would put deposition further downhill. No rate or simulation uses it. Against the tabulated enthalpies of 12 reductions of gaseous halides and oxides by H₂, the mean absolute error was 0.46 eV (20% of the mean size) in ωB97M-V, 0.55 (23%) in ωB97M(2) and 0.35 (15%) in CCSD(T). So ωB97M-V missed our pass mark (0.5 eV and 15%). On the 26 reactions by which the slabs' methods were checked, the mean absolute error was 0.72 eV (21% of the mean size) in ωB97M-V, 0.85 (25%) in ωB97M(2) and 0.32 (9.4%) in CCSD(T). On the 3 that burn ligands, the mean absolute error was 1.68 eV (2.7% of the mean size) in ωB97M-V, 1.68 (2.7%) in ωB97M(2) and 0.32 (2.1%) in CCSD(T) (on the 1 that gave a value). No scored case had Rh or Ir.", "enthalpy_at_25_°C_eV": {"CCSD(T)": 6.68, "ωB97M-V": 6.25, "ωB97M(2)": 7.06}}}, "doses": [{"dose": "MoO2F2", "sum": "MoO2F2(g) → Mo(s) + 2 F* + 2 O*", "steps": [{"step": "MoO2F2(g) → MoO2F2*", "rev-vdW-DF2": [-4.05, 0.0, 3.8, 3.8, 3.7], "r²SCAN+rVV10": [-4.54, 0.0, 3.8, 3.8, 3.7], "optB88-vdW": [-4.08, 0.0, 3.8, 3.8, 3.7], "RPBE": [-2.51, 0.0, 3.8, 3.8, 3.7]}, {"step": "MoO2F2* → MoO2F* + F*", "rev-vdW-DF2": [-0.27, 0.45, 8.3, 9.2, 9.7], "r²SCAN+rVV10": [-0.36, 0.43, 8.5, 9.3, 9.9], "optB88-vdW": [-0.27, 0.42, 8.7, 9.4, 10.0], "RPBE": [-0.16, 0.48, 8.0, 8.9, 9.5], "bonds_at_the_saddle": "Mo–F 2.96 Å", "log10_prefactor": 13.1}, {"step": "MoO2F* → MoOF* + O*", "rev-vdW-DF2": [-0.43, 0.25, 10.0, 10.4, 10.8], "r²SCAN+rVV10": [-0.43, 0.22, 10.3, 10.7, 11.0], "optB88-vdW": [-0.46, 0.22, 10.3, 10.7, 11.0], "RPBE": [-0.49, 0.2, 10.5, 10.9, 11.1], "bonds_at_the_saddle": "Mo–O 2.97 Å", "log10_prefactor": 12.6}, {"step": "MoOF* → MoF* + O*", "rev-vdW-DF2": [-0.1, 0.67, 5.5, 6.8, 7.6], "r²SCAN+rVV10": [-0.15, 0.67, 5.6, 6.8, 7.7], "optB88-vdW": [-0.11, 0.65, 5.8, 7.0, 7.9], "RPBE": [-0.21, 0.56, 6.7, 7.7, 8.5], "bonds_at_the_saddle": "Mo–O 3.62 Å", "log10_prefactor": 12.7}, {"step": "MoF* → Mo* + F*", "rev-vdW-DF2": [0.16, 0.58, 6.5, 7.6, 8.3], "r²SCAN+rVV10": [0.12, 0.62, 6.1, 7.2, 8.0], "optB88-vdW": [0.13, 0.55, 6.8, 7.8, 8.5], "RPBE": [0.41, 0.72, 5.0, 6.3, 7.3], "bonds_at_the_saddle": "Mo–F 2.80 Å", "log10_prefactor": 12.7}, {"step": "Mo* → Mo(s)", "reaction_energy_eV": {"rev-vdW-DF2": -1.12, "r²SCAN+rVV10": -1.18, "optB88-vdW": -1.03, "RPBE": -0.99}}]}, {"dose": "H2O", "sum": "H2O(g) + 2 F* + 2 O* → 3/2 O2(g) + 2 HF(g)", "steps": [{"step": "H2O(g) → H2O*", "rev-vdW-DF2": [-0.68, 0.0, 5.3, 5.2, 5.2], "r²SCAN+rVV10": [-0.79, 0.0, 5.3, 5.2, 5.2], "optB88-vdW": [-0.69, 0.0, 5.3, 5.2, 5.2], "RPBE": [-0.29, 0.0, 5.3, 5.2, 5.2]}, {"step": "H2O* + O* → 2 OH*", "rev-vdW-DF2": [-0.32, 0.23, 10.3, 10.5, 10.6], "r²SCAN+rVV10": [-0.41, 0.2, 10.6, 10.8, 10.9], "optB88-vdW": [-0.34, 0.25, 10.1, 10.3, 10.5], "RPBE": [-0.06, 0.45, 7.9, 8.5, 9.0], "bonds_at_the_saddle": "O–H 1.19 Å, H–O 1.23 Å", "log10_prefactor": 12.5}, {"step": "OH* + F* → HF* + O*", "times": "2", "rev-vdW-DF2": [0.56, 0.56, 8.2, 9.0, 9.6], "r²SCAN+rVV10": [0.71, 0.71, 6.9, 7.9, 8.7], "optB88-vdW": [0.62, 0.62, 7.7, 8.6, 9.2], "RPBE": [0.35, 0.44, 9.2, 9.9, 10.3], "bonds_at_the_saddle": "F–H 1.14 Å, H–O 1.24 Å", "log10_prefactor": 13.9}, {"step": "HF* → HF(g)", "times": "2", "rev-vdW-DF2": [0.32, 0.32, 10.9, 11.4, 11.7], "r²SCAN+rVV10": [0.41, 0.41, 9.9, 10.6, 11.0], "optB88-vdW": [0.32, 0.32, 10.8, 11.3, 11.6], "RPBE": [0.05, 0.05, 13.0, 13.1, 13.1], "log10_prefactor": 14.2}, {"step": "2 O* → O2*, with no saddle by assumption", "times": "3/2", "note": "Many starts of O2* fell apart as they relaxed on the learned potential PET-MAD, so the simulation lets it split and rejoin with no saddle, beside any path that has one. DFT didn't test that.", "reaction_energy_eV": {"rev-vdW-DF2": 6.85, "r²SCAN+rVV10": 7.38, "optB88-vdW": 6.89, "RPBE": 6.29}}, {"step": "O2* → O2(g)", "times": "3/2", "rev-vdW-DF2": [1.65, 1.65, -1.2, 1.7, 3.7], "r²SCAN+rVV10": [1.42, 1.42, 1.2, 3.7, 5.4], "optB88-vdW": [1.7, 1.7, -1.8, 1.2, 3.3], "RPBE": [1.24, 1.24, 3.1, 5.3, 6.8], "log10_prefactor": 16.2}]}]}, "competing_reactions": {"fastest_steps_of_each_reactant_and_ligand": {"MoO2F2*": [{"step": "MoO2F2* → MoOF2* + O*, with no saddle by assumption", "note": "Many starts of MoO2F2* fell apart as they relaxed on the learned potential PET-MAD, so the simulation lets it split and rejoin with no saddle, beside any path that has one. DFT didn't test that.", "reaction_energy_eV": {"rev-vdW-DF2": -0.38, "r²SCAN+rVV10": -0.44, "optB88-vdW": -0.4, "RPBE": -0.38}}, {"step": "MoO2F2* → MoOF2* + O*", "rev-vdW-DF2": [-0.38, 0.22, 10.5, 10.9, 11.2], "r²SCAN+rVV10": [-0.44, 0.19, 10.8, 11.2, 11.4], "optB88-vdW": [-0.4, 0.18, 10.9, 11.2, 11.4], "RPBE": [-0.38, 0.19, 10.8, 11.2, 11.4], "bonds_at_the_saddle": "Mo–O 2.65 Å", "log10_prefactor": 12.8}, {"step": "MoO2F2* → MoO2F* + F*", "values": "as above"}, {"step": "MoO2F2* → MoO2F2(g)", "rev-vdW-DF2": [4.05, 4.05, -24.8, -17.4, -12.2], "r²SCAN+rVV10": [4.54, 4.54, -30.0, -21.7, -15.9], "optB88-vdW": [4.08, 4.08, -25.1, -17.6, -12.4], "RPBE": [2.51, 2.51, -8.3, -3.8, -0.7], "log10_prefactor": 18.3}], "H2O*": [{"step": "H2O* + O* → 2 OH*", "values": "as above"}, {"step": "H2O* → OH* + H*", "rev-vdW-DF2": [-1.43, 0.37, 9.9, 10.3, 10.5], "r²SCAN+rVV10": [-1.58, 0.37, 9.9, 10.3, 10.5], "optB88-vdW": [-1.45, 0.4, 9.5, 10.0, 10.3], "RPBE": [-1.17, 0.54, 8.1, 8.8, 9.3], "bonds_at_the_saddle": "O–H 1.19 Å", "log10_prefactor": 13.5}, {"step": "H2O* → H2O(g)", "rev-vdW-DF2": [0.68, 0.68, 8.4, 9.4, 10.2], "r²SCAN+rVV10": [0.79, 0.79, 7.2, 8.5, 9.3], "optB88-vdW": [0.69, 0.69, 8.3, 9.4, 10.1], "RPBE": [0.29, 0.29, 12.5, 12.9, 13.1], "log10_prefactor": 15.4}]}, "the_precursor_alone": {"about": "One dose and purge of the precursor on the clean face at 400 °C, in rev-vdW-DF2's simulation.", "gases_given_off_less_taken_up_per_nm2": {"MoO2F2(g)": -9.6, "MoOF4(g)": 4.5, "MoOF3(g)": 0.37, "MoF5(g)": 0.014}, "left_on_each_nm2": {"O*": 14}, "doubt": "For its gases to leave at 400 °C, the model's crowding has to weaken their binding: MoOF4's by at least 1.1 eV and MoOF3's by at least 1.5 eV. On a real face they may stay, or react in another way.", "one_of_its_routes": "MoO2F2(g) → 1/2 Mo(s) + 1/2 MoOF4(g) + 3/2 O*", "steps": [{"step": "MoO2F2(g) → MoO2F2*", "values": "as above"}, {"step": "MoO2F2* → MoOF2* + O*, with no saddle by assumption", "values": "as above"}, {"step": "MoOF2* → MoF2* + O*", "times": "1/2", "rev-vdW-DF2": [-0.71, 0.24, 9.9, 10.3, 10.6], "r²SCAN+rVV10": [-0.76, 0.24, 9.9, 10.4, 10.7], "optB88-vdW": [-0.73, 0.22, 10.1, 10.5, 10.8], "RPBE": [-0.63, 0.23, 10.0, 10.4, 10.7], "bonds_at_the_saddle": "Mo–O 2.72 Å", "log10_prefactor": 12.4}, {"step": "MoF2* → MoF* + F*", "times": "1/2", "rev-vdW-DF2": [0.3, 0.93, 4.0, 5.7, 6.9], "r²SCAN+rVV10": [0.25, 0.94, 3.9, 5.6, 6.8], "optB88-vdW": [0.3, 0.93, 4.0, 5.7, 7.0], "RPBE": [0.15, 0.79, 5.5, 6.9, 8.0], "bonds_at_the_saddle": "Mo–F 2.29 Å", "log10_prefactor": 13.9}, {"step": "MoF* → Mo* + F*", "times": "1/2", "values": "as above"}, {"step": "MoOF2* + F* → MoOF3*", "times": "1/2", "rev-vdW-DF2": [0.16, 0.6, 5.6, 6.7, 7.5], "r²SCAN+rVV10": [0.23, 0.61, 5.5, 6.6, 7.5], "optB88-vdW": [0.16, 0.58, 5.9, 6.9, 7.7], "RPBE": [0.0, 0.64, 5.2, 6.4, 7.2], "bonds_at_the_saddle": "Mo–F 2.38 Å", "log10_prefactor": 12.0}, {"step": "MoOF3* + F* → MoOF4*, with no saddle by assumption", "times": "1/2", "note": "Many starts of MoOF4* fell apart as they relaxed on the learned potential PET-MAD, so the simulation lets it split and rejoin with no saddle, beside any path that has one. DFT didn't test that.", "reaction_energy_eV": {"rev-vdW-DF2": 0.59, "r²SCAN+rVV10": 0.57, "optB88-vdW": 0.61, "RPBE": 0.79}}, {"step": "MoOF4* → MoOF4(g)", "times": "1/2", "rev-vdW-DF2": [3.61, 3.61, -20.1, -13.5, -8.9], "r²SCAN+rVV10": [4.19, 4.19, -26.3, -18.6, -13.3], "optB88-vdW": [3.7, 3.7, -21.1, -14.4, -9.7], "RPBE": [2.01, 2.01, -3.1, 0.5, 3.0], "log10_prefactor": 18.2}, {"step": "Mo* → Mo(s)", "times": "1/2", "values": "as above"}]}, "by_thermodynamics": {"about": "Each reactant's most favourable overall reaction by itself or with the film, whatever its rate, among the calculated solids and this network's gases, by rev-vdW-DF2's free energy at 300 °C.", "MoO2F2": {"reaction": "1/4 Mo(s) + MoO2F2(g) → 3/4 MoO2(s) + 1/2 MoOF4(g)", "electronic energy, and free energy at 200, 300 and 400 °C with each gas at 1 bar, in eV": {"rev-vdW-DF2": [-1.27, -0.66, -0.54, -0.43], "r²SCAN+rVV10": [-1.52, -0.92, -0.8, -0.68], "optB88-vdW": [-1.39, -0.78, -0.66, -0.55], "RPBE": [-0.26, 0.34, 0.46, 0.58]}, "agreement": "The functionals disagree on the sign at 300 °C, where they differ by up to 1.26 eV, or 205% of its mean size."}, "H2O": {"reaction": "1/2 Mo(s) + H2O(g) → 1/2 MoO2(s) + H2(g)", "electronic energy, and free energy at 200, 300 and 400 °C with each gas at 1 bar, in eV": {"rev-vdW-DF2": [-0.71, -0.67, -0.63, -0.59], "r²SCAN+rVV10": [-0.76, -0.72, -0.67, -0.63], "optB88-vdW": [-0.9, -0.86, -0.81, -0.77], "RPBE": [-0.23, -0.19, -0.15, -0.11]}, "agreement": "The functionals agree on the sign at 300 °C, where they differ by up to 0.66 eV, or 117% of its mean size."}}, "decomposition_in_the_gas": {"method": "Single points in Gaussian bases in our DFT code, on PBE0-D3(BJ) structures, for the single steps that a search with the learned potential OrbMol-v2 found likeliest. Saddles have transition-state theory's rates, and bonds that break without one a ceiling, from rejoining at every collision. The rates are for 10 Pa of the vapour in 100 Pa of N2, and are forward ones alone, so less is lost where the products rejoin. Surfaces, chains and routes of several steps aren't counted, and can be far faster. Against 5 measured rates of silanes' and aluminium alkyls' eliminations at high pressure, the rates were off by a mean factor of 18.1 in ωB97M-V, 19.8 in PBE0-D3(BJ) and 86.0 in r²SCAN-D4. As free-energy barriers, in ωB97M-V, 8 differences between them of over 0.2 eV (0.68 on average) were 29% off, and 100% had the right sign. So ωB97M-V missed our pass mark (tenfold, with differences under 50% off and 85% right in sign). No transition metal's rate was checked, nor the slowing at low pressure. These rates aren't in the simulation.", "MoO2F2": {"fastest_at_400_°C": "MoO2F2 → MoO2F + F", "log10 of a ceiling on the calculated channels' forward rate per second at 200, 300 and 400 °C": {"ωB97M-V": [-42.4, -32.4, -25.4], "PBE0-D3(BJ)": [-42.2, -32.2, -25.2], "r²SCAN-D4": [-44.9, -34.4, -27.0], "ωB97M(2)": [-42.9, -32.7, -25.7], "CCSD(T)": [-42.1, -32.1, -25.1]}}, "H2O": {"fastest_at_400_°C": "H2O → OH + H", "log10 of a ceiling on the calculated channels' forward rate per second at 200, 300 and 400 °C": {"ωB97M-V": [-45.4, -36.0, -29.4], "PBE0-D3(BJ)": [-44.1, -35.0, -28.5], "r²SCAN-D4": [-44.1, -34.9, -28.5], "ωB97M(2)": [-45.7, -36.3, -29.6], "CCSD(T)": [-45.7, -36.3, -29.6]}}}}, "simulated_growth": {"about": "Simulated every 25 °C. Growth is the metal's atoms a nm² in the last cycle, and counts from 0.15. It's unlimited, as in chemical vapour deposition, if it's over 30 or if a dose of the precursor by itself still deposits over a quarter as much after 200 to 1,900 s of it, on the shared steps, which lack any traps or routes that this cycle's add. That deposit may then still be changing, by tenfold or more. What one reactant deposits otherwise is named at about that share, and etching is a net loss of the metal. Such rates assume an endless supply of gas. Self-limited growth needn't be saturated, since the cycle may clear the residues that stop a reactant by itself. A window is where growth is self-limited, the metal's share of the deposit is within 9 at.% of the film's, the precursor doesn't go on depositing with its residues, and no foreign solid is named. One is named only if it's favoured at the end of every dose (in unlimited growth, of the precursor's), among the elements and the incomplete set of compounds, nearly all binary, that were calculated. The face also has to hold over one atom a nm² of each of its foreign elements, even if only in whole ligands, so a solid may be favoured within a window too. Of several, the one that gains most for each of its atoms is named, though another may be more stable. All four functionals put every checked deposition from a halide, a carbonyl or RuO4 too far uphill, by about half of its enthalpy's mean size, so a lack of growth, or etching, may be false even where they agree.", "doubt": "Near or below the simulated amounts of O*, DFT's layers rebuild the face or react, so their saturation is unsure, and a real face may go on reacting.", "rev-vdW-DF2": {"outcomes": {"50 to 650 °C": "no growth of Mo, with solid MoO2 favoured"}, "°C": [100, 150, 200, 250, 300, 350, 400], "Mo in a cycle": [0, 0, 0, 0, 0, 0, 0], "Mo from the precursor alone": [0, 0.013, 0, 0, 0, 0, 0], "at_400_°C_where_the_cycles_give_no_growth": {"left_on_each_nm2": {"O*": 14}}}, "r²SCAN+rVV10": {"outcomes": {"50 °C": "no growth of Mo", "75 to 650 °C": "no growth of Mo, with solid MoO2 favoured"}, "°C": [100, 150, 200, 250, 300, 350, 400], "Mo in a cycle": [0, 0, 0, 0, 0, 0, 0], "Mo from the precursor alone": [0, 0, 0.015, 0, 0, 0, 0], "at_400_°C_where_the_cycles_give_no_growth": {"left_on_each_nm2": {"O*": 14}}}, "optB88-vdW": {"outcomes": {"50 to 650 °C": "no growth of Mo, with solid MoO2 favoured"}, "°C": [100, 150, 200, 250, 300, 350, 400], "Mo in a cycle": [0, 0, 0, 0, 0, 0, 0], "Mo from the precursor alone": [0, 0.007, 0.0098, 0, 0, 0, 0], "at_400_°C_where_the_cycles_give_no_growth": {"left_on_each_nm2": {"O*": 14}}}, "RPBE": {"outcomes": {"50 to 175 °C": "no growth of Mo", "200 to 625 °C": "no growth of Mo, with solid Mo4O11 favoured", "650 °C": "etching"}, "°C": [100, 150, 200, 250, 300, 350, 400], "Mo in a cycle": [0, 0, 0, 0, 0, 0, 0], "Mo from the precursor alone": [0.0082, 0, 0, 0, 0, 0, 0], "still_changing_in_the_last_cycle": "50 °C", "at_400_°C_where_the_cycles_give_no_growth": {"left_on_each_nm2": {"O*": 14}}}, "rev-vdW-DF2, if every adsorbate crowds every other": {"50 to 100 °C": "no growth of Mo", "125 to 650 °C": "no growth of Mo, with solid MoO2 favoured"}, "rev-vdW-DF2, if a metal atom can join or leave the film with one halogen, as at a kink": {"50 to 650 °C": "no growth of Mo, with solid MoO2 favoured"}}, "one_simulated_cycle": {"about": "Cycle 100 of rev-vdW-DF2's simulation at 400 °C, on each nm². Only the largest amounts are given.", "doses": [{"dose": "MoO2F2", "gases_given_off_less_taken_up": {}, "left_after_its_purge": {"O*": 14}}, {"dose": "H2O", "gases_given_off_less_taken_up": {}, "left_after_its_purge": {"O*": 14}}]}, "simulated_window_up_to_400_°C": {"rev-vdW-DF2": "none", "r²SCAN+rVV10": "none", "optB88-vdW": "none", "RPBE": "none", "agreement": "No functional has one.", "rev-vdW-DF2, if every adsorbate crowds every other": "none", "rev-vdW-DF2, if a metal atom can join or leave the film with one halogen, as at a kink": "none"}}